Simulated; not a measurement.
{"formula": "Zn4Be3Si3O12S", "space_group": "P-43n", "property": "spin–orbit splittings at the band edges", "method": {"name": "r²SCAN with spin–orbit coupling", "program": "dft", "known_error": "In our tests on 11 semiconductors with no atom heavier than tellurium, r²SCAN's split-off energies were typically 5% under the measured ones (in Carrier and Wei, arXiv:cond-mat/0403409), while its gaps are usually too narrow, and its spin splittings have had only one test against measurement (Sakano et al., arXiv:1205.3005)."}, "notes": ["The bands, and so the gap, were made self-consistent with spin–orbit coupling, with no atom moved.", "The remaining notes are on the crystal's structure and ground state.", "The gap in r²SCAN is typically 20 to 30% too narrow, by our tests."], "structure": {"cell": {"a": 8.102}, "sites": [["Zn", "8e", 0.1657, 0.1657, 0.1657], ["Be", "6c", 0.25, 0.5, 0], ["Si", "6d", 0.25, 0, 0.5], ["O", "24i", 0.0941, 0.3622, 0.6378], ["S", "2a", 0, 0, 0]], "relaxed_in": "r²SCAN", "starting_structure": "a calculated one from the Materials Project"}, "values": {"r²SCAN_gap_without_the_coupling_eV": 4.72, "r²SCAN_gap_with_the_coupling_eV": 4.71, "valence_top_at": "Γ", "conduction_bottom_at": "Γ", "valence_spin_splitting_meV": 0, "valence_spin_splitting_coefficient_α_eV_Å": "under 0.05", "conduction_spin_splitting_meV": 0, "conduction_spin_splitting_coefficient_α_eV_Å": "under 0.05"}, "ground_state": {"method": "r²SCAN", "program": "dft", "energy_above_hull_meV_per_atom": 0, "magnetic_order": "none"}, "notes_on_the_results": {"notes": ["Without the coupling, neither edge is a threefold level that lies clear of the other bands, so no split-off energy is given.", "Spins at the valence edge: the band's two branches lie within 1 meV of each other. Near Γ they have no splitting that is linear in k, or one with a coefficient under 0.05 eV Å.", "Spins at the conduction edge: the band's two branches lie within 1 meV of each other. Near Γ they have no splitting that is linear in k, or one with a coefficient under 0.05 eV Å."]}, "run_times": {"this_property": ["r²SCAN+SOC single point with band energies (46 atoms, 3×3×3 k-mesh, with a search for the band edges over many further k-points): 2.4 min on 16 vCPUs (AMD EPYC)."]}}